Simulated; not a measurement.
{"formula": "CoPt2Se6", "space_group": "C2/m", "property": "relaxed structure and formation energy", "method": {"name": "r²SCAN+rVV10", "program": "dft", "known_error": "On layered crystals in our tests, it missed measured formation enthalpies by 0.08 eV per atom and volumes by 1.9% on average. Its competing phases and elements may have used any of our builds. Put on one zero, their energies agreed within 0.13 meV per atom in nine of ten, but about one magnetic run in fifty ended in another state."}, "notes": ["A learned potential took the relaxation's first steps, and DFT finished it. No distortion of lower symmetry was looked for, except any that an order of spins or orbitals brings, so the crystal may be unstable against one.", "The values with spin–orbit coupling rest on a further run, with no atom moved. All the others leave it out.", "The hull is built from a list of measured and predicted phases of these elements, in the same method. Most of those were relaxed by a learned potential and then loosely by DFT, which in a few left the potential's cell as it was.", "In our tests the cohesive energies of 22 transition metals missed by 0.4 eV per atom on average, and a compound carries its elements' errors in proportion.", "The states at the Fermi level are averaged over about 0.1 eV.", "A label such as Se1 counts that element's sites, in the structure's order.", "The formation energy is relative to ferromagnetic fcc Co (lower in r²SCAN+rVV10 than its usual form), fcc Pt and trigonal Se.", "Our list of phases has no other structure of this formula, so none was compared."], "caution": "Some of these results are doubtful; see the notes after them.", "values": {"formation_energy_eV_per_atom": -0.367, "energy_above_hull_meV_per_atom": 49, "cohesive_energy_eV_per_atom": 4.08, "band_gap_eV": 0.0, "states_at_fermi_level_per_eV_per_atom": 0.34, "unenhanced_sommerfeld_coefficient_mJ_per_K2_per_mol_of_atoms": 0.8, "density_g_per_cm3": 8.13, "volume_Å3_per_atom": 20.94, "magnetic_order": "none", "formation_energy_with_spin_orbit_eV_per_atom": -0.365, "band_gap_with_spin_orbit_eV": 0.0, "states_at_fermi_level_with_spin_orbit_per_eV_per_atom": 0.34, "dimensions_of_bonding": 2, "is_polar": false, "nearest_neighbours_Å": {"Co–Se": 2.37, "Pt–Se": 2.49}, "neighbours": {"Co": "6 Se (2 at 2.37 and 4 at 2.39 Å) [CoSe₆ octahedron, angles 81 to 99°]", "Pt": "6 Se (1 at 2.49, 4 at 2.50 and 1 at 2.52 Å) [PtSe₆ octahedron, angles 83 to 97°]", "Se1": "1 Co at 2.37 Å and 2 Pt at 2.50 Å", "Se2": "3 Pt (2 at 2.50 and 1 at 2.52 Å)", "Se3": "2 Co at 2.39 Å and 1 Pt at 2.49 Å"}, "shortest_distances_of_other_pairs_Å": {"Co–Pt": 3.59, "Co–Co": 3.65, "Pt–Pt": 3.65}, "lowest_mixture_of_other_formulas": [{"formula": "PtSe2", "space_group": "P-3m1", "share_of_atoms": 0.667, "formation_energy_eV_per_atom": -0.443, "structure_is_from": "the Materials Project"}, {"formula": "CoSe2", "space_group": "Pnnm", "share_of_atoms": 0.333, "formation_energy_eV_per_atom": -0.363, "structure_is_from": "the Materials Project"}], "energy_above_that_mixture_meV_per_atom": 49}, "structure": {"cell": {"a": 11.112, "b": 3.645, "c": 10.197, "beta": 114.15}, "sites": [["Co", "2a", 0, 0, 0], ["Pt", "4i", 0.3371, 0, 0.6711], ["Se", "4i", 0.0035, 0, 0.7695], ["Se", "4i", 0.331, 0, 0.4217], ["Se", "4i", 0.3477, 0, 0.9195]], "relaxed_in": "r²SCAN+rVV10", "before_relaxation": {"source": "a calculated one from the Alexandria database", "space_group": "C2/m", "cell": {"a": 11.267, "b": 3.745, "c": 11.035, "beta": 119.8}, "sites": [["Co", "2a", 0, 0, 0], ["Pt", "4i", 0.3384, 0, 0.6714], ["Se", "4i", 0.0091, 0, 0.7892], ["Se", "4i", 0.3338, 0, 0.4392], ["Se", "4i", 0.3461, 0, 0.9027]]}}, "notes_on_the_results": {"notes": ["In a separate calculation of its elastic constants at 0 K, a strain lowered the structure's energy, so it came out mechanically unstable. These values are for it undistorted.", "Through its 6 Se, Co shares edges with 2 Co and 4 Pt. Through its 6 Se, Pt shares edges with 2 Co and 4 Pt.", "The strongest bonds, judged by their lengths, form layers, and the shortest contact between those is Se–Se at 3.43 Å.", "No lower state came from starting with parallel or opposed spins."]}, "run_times": {"relaxation_and_ground_state": ["The learned potential PET-OMat, first guess at the structure, which DFT may not use (9 atoms): 9 s on 4 vCPUs (AMD EPYC).", "r²SCAN+rVV10 single point, 4 runs (9 atoms): from 15 s (200 k-points, light settings) to 21 s (48 k-points, spin-polarised) on 4 vCPUs (AMD EPYC), summing to 69 s.", "r²SCAN+rVV10 single point, 12 runs (spin-polarised, light settings): from 8 s (9 atoms, 180 k-points) to 36 s (18 atoms, 100 k-points) on 16 vCPUs (AMD EPYC), summing to 3.7 min.", "r²SCAN+rVV10 relaxation, 2 runs (9 atoms): 27 s (540 k-points, 5 steps) and 33 s (240 k-points, 9 steps) on 16 vCPUs.", "r²SCAN+rVV10 single point with band energies (9 atoms, 288 k-points, bands at 315 k-points): 20 s on 16 vCPUs (AMD EPYC).", "r²SCAN+rVV10 single point with density of states (9 atoms, 135 k-points, 1,080-point k-mesh for the density of states): 12 s on 16 vCPUs (AMD EPYC).", "r²SCAN+rVV10+SOC single point with density of states (9 atoms, 135 k-points, 1,080-point k-mesh for the density of states): 50 s on 16 vCPUs (AMD EPYC).", "Together these used 1.7 vCPU-hours."]}}